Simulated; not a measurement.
{"formula": "C12H14N2O2S4", "space_group": "P2_1/c", "property": "effective masses", "method": {"name": "r²SCAN+rVV10 without spin–orbit coupling or phonons, as the bare bands' conductivity masses, averaged over each edge's carriers at 300 K", "program": "The DFT code and BoltzTraP2 26.3.1"}, "notes": ["A carrier's mass is the harmonic mean over directions.", "The distance to the next band is the least at one k-point, among the states within 0.1 eV of the edge.", "Values are capped at 50 mₑ. A heavier mass is only rough, and the interpolation's noise can make it far too light.", "Coordinates of k are in the reciprocal axes of the conventional cell."], "caution": "Some of these results are doubtful; see the notes after them.", "values": {"electron_mass_mₑ": 2.1, "electron_masses_by_direction_mₑ": {"along c": 0.87, "along b": 4.0, "normal to the bc plane": "over 50"}, "electron_density_of_states_mass_mₑ": 3.0, "effective_density_of_conduction_states_at_300_K_per_cm3": 1.3e+20, "conduction_bottom_at": "zone-boundary point k = (0.5, 0, 0)", "distance_to_the_next_conduction_band_eV": 0.06, "hole_mass_mₑ": 7.1, "hole_masses_by_direction_mₑ": {"along c": 3.1, "along b": 9.9, "normal to the bc plane": "over 50"}, "hole_density_of_states_mass_mₑ": 11, "effective_density_of_valence_states_at_300_K_per_cm3": 8.7e+20, "valence_top_at": "near k = (0.17, 0, 0.17)", "distance_to_the_next_valence_band_eV": 0.0}, "structure": {"cell": {"a": 13.511, "b": 7.837, "c": 6.993, "beta": 102.59}, "sites": [["C", "4e", 0.0181, 0.0774, 0.2667], ["C", "4e", 0.1228, -0.0021, 0.2932], ["C", "4e", 0.1932, 0.1117, 0.2069], ["C", "4e", 0.3333, 0.5497, 0.6087], ["C", "4e", 0.3626, 0.0745, 0.4189], ["C", "4e", 0.4609, 0.5049, 0.921], ["H", "4e", -0.0139, 0.1097, 0.1136], ["H", "4e", 0.0353, 0.4914, 0.1855], ["H", "4e", 0.021, 0.195, 0.3519], ["H", "4e", 0.1186, 0.627, 0.7219], ["H", "4e", 0.1557, -0.0236, 0.4488], ["H", "4e", 0.167, 0.1232, 0.0485], ["H", "4e", 0.1995, 0.2393, 0.2715], ["O", "4e", 0.3421, 0.157, 0.5528], ["N", "4e", 0.2958, 0.043, 0.2421], ["S", "4e", 0.2731, 0.6068, 0.3887], ["S", "4e", 0.4609, 0.6046, 0.7012]], "relaxed_in": "r²SCAN+rVV10", "starting_structure": "a measured one from the Crystallography Open Database"}, "ground_state": {"method": "r²SCAN+rVV10", "program": "dft", "energy_above_hull_meV_per_atom": 174, "magnetic_order": "none"}, "notes_on_the_results": {"notes": ["Electrons, whose edge lies at the zone-boundary point k = (0.5, 0, 0): 0.87 mₑ along c, 3.97 along b and 1200 normal to the bc plane, with a harmonic mean of 2.14. Their density-of-states mass, with all bands and valleys, is 3.01 mₑ. At the edge's own wavevector, the next band lies 0.21 eV higher. Among the states within 0.1 eV of the edge, that vertical distance falls to about 0.06 eV.", "Holes, whose edge lies at a point near k = (0.17, 0, 0.17): 3.13 mₑ along c, 9.90 along b and 280 normal to the bc plane, with a harmonic mean of 7.07. Their density-of-states mass, with all bands and valleys, is 10.6 mₑ. At the edge's own wavevector, the next band lies 0.20 eV lower. Among the states within 0.1 eV of the edge, that vertical distance falls to zero.", "HSE06 puts the valence top at zone-boundary point k = (0.5, 0, 0), so the holes' masses may differ from these.", "The remaining notes are on the crystal's structure and ground state.", "Its volume ends 6% smaller than in the measured structure from which it began. The calculation leaves out thermal and zero-point expansion.", "In our tests on crystals of molecules, so narrow a gap in r²SCAN+rVV10 was typically 25 to 40% narrower than HSE06's, which may itself be too narrow."], "on_the_method": {"known_error": "We have no test on crystals of molecules or on bands as narrow as its holes', whose masses depend strongly on the functional, and whose real carriers often hop as small polarons."}}, "run_times": {"this_property": ["r²SCAN+rVV10 single point with band energies, 6 runs (68 atoms, 18 k-points): from 23 s (bands at 1 k-point) to 1.7 min (bands at 320 k-points) on 16 vCPUs (Intel Xeon), summing to 6.3 min.", "BoltzTraP2, band interpolation and Boltzmann transport (68 atoms, 8 bands, 431 irreducible k-points): 5 s on 4 vCPUs (AMD EPYC).", "Together these used 1.7 vCPU-hours."]}}